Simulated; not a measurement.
{"formula": "ZnS", "space_group": "P6_3mc", "property": "surface energy and band edges", "of": {"face": "(1 0 -1 0)", "termination": "ZnS, with Zn2S2 at 1.10 Å beneath it as cut"}, "method": {"name": "r²SCAN on a slab, with HSE06 for the band edges that are marked so", "program": "dft", "known_error": "In our tests on ten faces, ionisation energies were on average 0.4 eV off in HSE06 and 0.8 in r²SCAN, and up to 1.1 and 1.7 too low (MgO), and seven faces' affinities 0.3 and 0.4 eV off on average, and up to 0.9 and 1.2; the surface energy is untested."}, "notes": ["The band edges are the crystal's own, and leave out the face's states in the gap.", "The cut breaks 8.4 Zn–S (2.33 Å) bonds per nm², for the two new faces together.", "The slab is bare and stoichiometric. A learned potential (PET-OMat) chose its cut and starting positions, from which r²SCAN relaxed it, with its middle held. A reconstruction may have been missed.", "The remaining notes are on the crystal's structure and ground state.", "The gap in r²SCAN is typically 20 to 30% too narrow, by our tests."], "structure": {"cell": {"a": 3.809, "c": 12.466}, "sites": [["Zn", "2a", 0, 0, 0], ["Zn", "2b", "1/3", "2/3", 0.2499], ["S", "2a", 0, 0, 0.1871], ["S", "2b", "1/3", "2/3", 0.4375]], "relaxed_in": "r²SCAN", "starting_structure": "a measured one from the Crystallography Open Database", "slab": {"atoms": 48, "thickness_A": 19.8, "surface_cell": {"a": 3.81, "b": 12.47, "gamma": 90.0}}}, "values": {"surface_energy_J_per_m2": 0.65, "ionisation_energy_eV": 6.35, "electron_affinity_eV": 3.61, "ionisation_energy_hse06_eV": 6.81, "electron_affinity_hse06_eV": 3.4, "gap_at_face_eV": 2.39, "filled_surface_states_above_valence_top_eV": 0.35, "tensile_surface_stress_averaged_over_directions_N_per_m": -0.1, "outer_atoms_move_out_from_slab_middle_A": {"Zn": -0.53, "S": 0.17}}, "measured": ["Measured on ZnS (zincblende, F-43m): electron affinity 3.9 eV.", "Measured on ZnS (cubic, F-43m): electron affinity 3.9 eV (298 K).", "Measured on ZnS (phase not stated): ionisation energy 7.5 eV (photothreshold).", "Measured on ZnS (phase not stated): ionisation energy 7.6 eV."], "ground_state": {"method": "r²SCAN", "program": "dft", "energy_above_hull_meV_per_atom": 0, "magnetic_order": "none"}, "notes_on_the_results": {"notes": ["Another cut of this face gives 0.68 J/m²."]}, "run_times": {"this_property": ["The learned potential PET-OMat, first guess at the structure, which DFT may not use (8 atoms): 11 s on 4 vCPUs (AMD EPYC).", "The learned potential PET-OMat, screening and relaxations of candidate slabs, 3 runs (at most 128 atoms): from 53 s (1 face) to 7.0 min (14 faces) on 16 vCPUs (AMD EPYC), summing to 9.1 min.", "r²SCAN relaxation in a fixed cell, 10 runs (cell with vacuum): from 20 s (48 atoms, 6 k-points, 3 steps) to 97 s (112 atoms, 4 k-points, 6 steps) on 16 vCPUs (AMD EPYC), summing to 7.8 min.", "r²SCAN single point, 10 runs (cell with vacuum): from 17 s (72 atoms, 2 k-points) to 62 s (112 atoms, 4 k-points) on 16 vCPUs (AMD EPYC), summing to 5.7 min.", "r²SCAN single point, 8 runs: from 11 s (8 atoms, 96 k-points) to 61 s (32 atoms, 12 k-points, cell with vacuum) on 4 vCPUs (AMD EPYC), summing to 3.7 min.", "r²SCAN single point with band energies, 5 runs (cell with vacuum): from 69 s (48 atoms, 12 k-points, bands at 21 k-points) to 3.5 min (112 atoms, 4 k-points, bands at 12 k-points) on 16 vCPUs (AMD EPYC), summing to 11 min.", "r²SCAN single point with band energies (8 atoms, 72 k-points, bands at 1 k-point): 7 s on 4 vCPUs (AMD EPYC).", "HSE06 single point (8 atoms, 72 k-points): 18 s on 16 vCPUs (Intel Xeon).", "HSE06 single point, 3 runs (cell with vacuum): from 3.9 min to 4.8 min (both of those: 32 atoms, 4 k-points) on 16 vCPUs (AMD EPYC), summing to 14 min.", "HSE06 single point, 2 runs (72 atoms, 2 k-points, cell with vacuum): 24 to 28 min each on 32 vCPUs (AMD EPYC).", "Together these used 41 vCPU-hours.", "These runs were for 5 cuts of its faces together."]}}